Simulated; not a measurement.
{"formula": "Na2CuAs", "space_group": "Cmcm", "property": "refractive index and optical absorption", "method": {"name": "r²SCAN by independent particles, moved to HSE06's gap, without excitons, local fields, phonons or spin–orbit coupling", "program": "dft", "known_error": "In our tests on 54 crystals with direct gaps over 1.2 eV, it missed the refractive index measured below the gap by 3% on average, while Abbe numbers were about a quarter too high, and absorption near the edge was often only half the measured."}, "notes": ["The onsets share the error of HSE06's gap. In our tests on 80 compounds of Cu or Ag, HSE06 missed the measured gap by 0.35 eV on average, and was usually too narrow.", "Coordinates of k are in the reciprocal axes of the conventional cell."], "values": {"refractive_index_at_long_wavelengths": 2.96, "electronic_permittivity": 8.87, "refractive_index_at_589_nm": 2.97, "refractive_index_at_589_nm_by_polarisation": {"along a": 2.86, "along b": 3.85, "along c": 2.21}, "birefringence_at_long_wavelengths": 0.832, "birefringence_at_589_nm": 1.636, "abbe_number": null, "onset_of_direct_absorption_at_1_per_μm_eV": 1.6, "onset_above_band_gap_eV": 0.32, "onset_of_direct_absorption_at_10_per_μm_eV": 1.74, "direct_absorption_at_589_nm_per_μm": 30, "efficiency_of_an_ideal_solar_cell_0.5_μm_thick_by_direct_absorption_percent": 25.9}, "structure": {"cell": {"a": 8.806, "b": 7.154, "c": 5.255}, "sites": [["Na", "8g", 0.1741, 0.3545, 0.25], ["Cu", "4a", 0, 0, 0], ["As", "4c", 0, 0.7324, 0.25]], "relaxed_in": "r²SCAN", "starting_structure": "a calculated one from the Materials Project"}, "ground_state": {"method": "r²SCAN", "program": "dft", "energy_above_hull_meV_per_atom": 0, "magnetic_order": "none"}, "notes_on_the_results": {"notes": ["Every transition is moved up by 0.41 eV, which makes the least direct gap 1.38 eV, as in HSE06. The band gap in HSE06 is 1.29 eV, and without phonons nothing is absorbed between the two.", "The transition across r²SCAN's least direct gap, at the zone-boundary point k = (1, 0, 0), is weak: its Kane energy 2|p|²/m is 0.65 eV, as a mean over polarisations (2.0 along a, 0.00 along b and 0.00 along c). The first transition at that point whose mean Kane energy is 1 eV or more lies 0.29 eV higher.", "Some polarisation reaches 1 per μm at 1.41 eV, and at 1.92 eV all of them do, a spread of 0.51 eV. By axis, it is first reached at 1.41 eV along a, 1.92 eV along b and 1.63 eV along c.", "Up to 8 eV, the mean ε₂, smoothed, has peaks of 12 at 1.9 eV, 13 at 3.5 eV and 6.0 at 5.6 eV.", "Light of 589 nm lies above the direct gap, so the index there is the real part of a complex one, which we haven't tested and which can change fast with the wavelength. The mean index doesn't rise from 656 nm to 486, where it is 3.94 and 3.04, so it has no Abbe number.", "The mean indices, the absorption, its onsets and the efficiency are from n and k averaged over the three principal polarisations, whose permittivities are the eigenvalues of the complex tensor. The electronic permittivity is the mean of those eigenvalues in the static limit, and so needn't be the mean index squared. At 589 nm the three polarisations have indices of 2.21, 2.86 and 3.85, and coefficients 4πk/λ of 73, 4.9 and 12 per μm. Where the polarisations differ much, a real film or powder can be far from their mean, depending on its grains' size and orientation. Strong transitions at lower photon energies push at least one polarisation's ε₁ near or below zero there. Local fields and those transitions' lifetimes would move and weaken that resonance, so the values at this wavelength are only rough.", "Sunlight (AM1.5G) offers 36.1 mA/cm² above the band gap of 1.29 eV, of which a film 500 nm thick on a mirror, with no reflection at its front, absorbs 28.6 by direct transitions. With only the radiative loss of a perfect absorber with that gap, a film's efficiency would be 25.9%.", "The remaining notes are on the crystal's structure and ground state.", "At its size, the gap in r²SCAN is typically 20 to 40% too narrow, by our tests, and can be under half the real one."]}, "run_times": {"this_property": ["HSE06 single point with band energies (8 atoms, 105 k-points, bands at 6 k-points): 24 s on 16 vCPUs (AMD EPYC).", "r²SCAN single point with independent-particle optics, 2 runs (8 atoms, 200 k-points): 17 s (1 k-point for the optics, 12 empty bands) and 13 min (33 empty bands) on 4 vCPUs (AMD EPYC).", "Together these used 59 vCPU-minutes."]}}